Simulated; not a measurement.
{"material": "amorphous SiO₂/largely crystalline HfO₂ with an oxide layer of Ho, at 10.9×10¹⁴ cations/cm²", "family": "thinner and thicker dipole layers between amorphous silica and largely crystalline hafnia", "design": {"dopant": "Ho", "codopant": null, "share": 50, "cations": 12}, "added_cations_1e14_per_cm2": {"Ho": 10.88}, "method": "Learned potentials made this structure. NEP89 quenched the two films, and PET-MAD relaxed them, and then, with every mass set to 25 u, melted the middle of the stack at 5000 K, held it at 3200 K for 4.5 ps, cooled it to 1400 K in 9 ps and then to 100 K, and relaxed it. r²SCAN in our DFT code at 500 eV (PAW, Γ point, dipole correction) then relaxed it for up to 12 steps, towards 0.12 eV/Å. Atoms tagged 0 stayed where the potentials put them, and those tagged 2 moved as one body. The undoped stacks' and crystalline oxides' values were calculated beforehand in our DFT code, with the same PAW files. A threshold shift is the vacuum step of a blank, which is the same stack with a layer of HfO₂, less this stack's. The learned potential is poor for open 4f shells, so it melted Y in place of Ho, and only the DFT relaxation tells the two apart. There Ho is trivalent, with its 4f electrons held in the core, so their levels are left out of the gap. The blank's layer has as many cations as this one. What HSE06 adds to the blank is taken from a blank with eight. No cell was tested for whether bonds still join the silica to the hafnia.", "check_against_measurements": "At this dose the method failed its check. With La, Al and Y, mean shifts from the blank were 0.37 V off, where predicting no shift gives 0.29, though the three came out in the measured order. From the stack with no layer, which wasn't the check's zero, they were 0.20 V off. The measured values were interpolated or scaled from other doses, and the other elements and quantities are unchecked at this one. No measured shift was compared for Ho.", "limits": "There is no silicon channel, gate metal or fixed charge, and the layer was put at the interface by hand. The potentials have no explicit long-range electrostatics. PET-MAD's energies favour large dipoles more than r²SCAN's do, so it probably exaggerates differences between layers. The slab's free faces can set its gap. The melt's height is fixed by an assumed volume for each oxide, which the added thickness mostly repeats.", "note": "This is one small glass. Its step scatters from glass to glass by 0.6 to 1.2 V, depending on the layer, so only the mean of many is a prediction. A state's shares are as our DFT code divides it among the atoms, and another division would give other shares.", "caution": "Some of these results are doubtful; see the notes after them.", "zero_of_the_shifts": "The blank only adds HfO₂ to HfO₂, which should shift nothing, yet its vacuum step lies 0.41 ± 0.05 V from that of the stack with no layer, for an unknown cause. So the zero of these shifts is unsure by about that much, and those from the blank were mostly more negative than the measured ones.", "threshold_shift_of_all_cells_V": {"mean": -0.715, "standard_error": 0.075, "cells": 128, "mean_from_the_stack_with_no_layer": -0.305}, "r2SCAN": {"vacuum_step_hafnia_less_silica_eV": -0.217, "slab_gap_eV": 4.173, "highest_filled_state_shares": {"Si": 0.01, "O": 0.95, "Hf": 0.0, "Ho": 0.03}, "lowest_empty_state_shares": {"Si": 0.26, "O": 0.68, "Hf": 0.0, "Ho": 0.06}, "threshold_shift_V": -1.536, "largest_force_left_eV_per_angstrom": 0.098, "dopants": {"Ho": {"effective_coordination_number": 5.41, "oxygen_bond_angstrom": 2.245, "share_of_its_oxygens_on_Si": 0.5, "share_of_its_oxygens_on_Hf": 0.37}}, "Si_O_Si_bridges": 40, "oxygens_on_one_Si": 16, "O_O_bonds": 0}, "structure_from_the_learned_potentials": {"cell_angstrom": [10.5, 10.5, 31.0], "elements": "Si O O O O O O O O O Si O Si O O Si Si Si O O O O Si O O O O O Si O O Si O O O Si Si O O O O O O O O Si O Si O O Si Si Si O Si Si Si Si O O Si O O Si O O O Si O O Si O O O Hf Hf Hf O O Hf Hf O O O O Hf O O O Hf O O Hf O O O Hf O O Hf Hf Hf O Hf O O O O Hf O Hf O O O Hf Hf O O O O Hf O Hf O Hf O O O O Hf O O O O O O O Hf O O O O Hf Hf O Ho O Ho O Ho Ho O O Ho O O O O O Ho O O O Ho O Ho Ho O Ho Ho O Ho O O", "tags": "101111111000101100001001001001001111110001001000101111111000110011000111211211111111222211121212121221211221222221112122212122121222112111211222111111111111111111111111111111", "positions_angstrom": [[7.428, 4.02, 14.869], [1.604, 3.578, 8.852], [8.828, 1.701, 9.883], [0.24, 3.008, 11.012], [0.206, 2.6, 18.18], [8.383, 9.617, 10.079], [7.16, 8.205, 12.031], [4.155, 9.658, 18.003], [5.187, 9.499, 10.994], [5.848, 6.997, 9.215], [1.526, 3.075, 7.319], [8.261, 9.441, 5.588], [10.066, 1.49, 10.883], [1.726, 1.472, 7.254], [0.03, 9.131, 17.607], [10.248, 8.507, 16.072], [8.939, 3.014, 6.234], [4.393, 4.19, 7.261], [9.164, 0.213, 7.711], [5.529, 4.785, 6.203], [3.92, 2.986, 14.372], [5.599, 0.946, 6.416], [9.341, 0.075, 6.093], [9.06, 7.388, 16.079], [7.541, 5.536, 7.772], [2.897, 3.779, 6.655], [2.281, 4.395, 11.443], [0.413, 10.182, 5.831], [8.28, 0.438, 9.031], [1.789, 6.971, 11.987], [4.138, 5.215, 8.494], [7.196, 8.347, 6.22], [0.332, 5.592, 10.311], [9.708, 7.72, 11.857], [2.739, 9.96, 10.399], [3.478, 0.155, 16.866], [1.333, 9.65, 9.657], [9.801, 1.143, 12.398], [1.435, 9.415, 8.071], [3.192, 10.084, 6.183], [8.231, 4.339, 5.531], [4.754, 0.986, 16.154], [5.116, 2.912, 7.957], [6.744, 0.899, 8.746], [8.334, 6.954, 9.98], [7.1, 5.345, 6.213], [7.702, 2.66, 7.258], [7.386, 6.855, 8.716], [0.706, 8.211, 9.964], [7.171, 6.848, 5.532], [1.136, 4.161, 10.297], [4.39, 6.463, 9.468], [2.972, 5.776, 11.988], [10.044, 9.7, 15.038], [4.113, 9.344, 9.799], [8.388, 8.24, 10.997], [5.984, 9.302, 12.446], [1.708, 10.411, 6.815], [7.702, 8.119, 7.75], [9.097, 1.572, 5.442], [4.77, 2.599, 15.656], [3.502, 6.009, 13.454], [4.488, 10.1, 8.412], [6.295, 1.896, 7.555], [0.488, 0.433, 10.093], [2.41, 1.259, 17.318], [5.653, 8.899, 6.238], [4.717, 10.113, 6.803], [10.487, 3.394, 6.745], [2.791, 9.591, 15.863], [0.457, 7.069, 11.033], [3.575, 7.85, 9.333], [4.644, 5.859, 25.558], [1.212, 4.206, 19.967], [5.294, 5.896, 20.038], [6.083, 9.362, 24.031], [10.381, 2.262, 20.18], [9.119, 3.933, 19.907], [9.131, 7.739, 19.884], [7.75, 0.483, 21.345], [2.478, 7.53, 21.361], [1.946, 5.406, 17.239], [6.373, 2.216, 21.802], [6.344, 5.995, 21.874], [2.203, 5.861, 25.506], [0.833, 2.362, 24.026], [9.895, 9.361, 25.557], [4.968, 0.612, 23.74], [3.892, 7.458, 19.532], [5.172, 2.489, 20.169], [3.619, 2.478, 21.691], [10.217, 7.612, 23.743], [4.997, 9.31, 20.01], [4.97, 7.61, 23.744], [1.209, 7.546, 19.727], [10.219, 4.112, 23.741], [10.418, 9.373, 20.173], [2.203, 2.362, 25.499], [8.948, 9.385, 21.699], [8.749, 4.11, 25.134], [6.086, 2.361, 24.036], [7.88, 4.018, 21.539], [9.895, 5.861, 25.557], [7.74, 7.665, 21.494], [1.275, 0.555, 19.957], [4.969, 4.11, 23.743], [2.244, 0.609, 23.544], [1.116, 5.919, 21.883], [0.834, 5.862, 24.031], [2.203, 9.365, 25.504], [3.497, 4.109, 25.132], [7.454, 2.364, 25.513], [7.497, 4.107, 23.55], [6.663, 8.676, 16.751], [2.554, 4.187, 21.477], [10.276, 5.825, 20.07], [7.496, 0.616, 23.55], [1.116, 2.357, 21.867], [7.496, 7.611, 23.549], [4.644, 9.36, 25.555], [3.497, 0.609, 25.129], [8.882, 2.224, 21.677], [6.083, 5.86, 24.033], [6.697, 10.41, 19.636], [3.498, 7.61, 25.133], [7.453, 9.364, 25.504], [6.328, 9.351, 21.901], [2.247, 4.113, 23.545], [1.089, 9.251, 21.843], [8.748, 7.61, 25.133], [9.897, 2.36, 25.554], [10.217, 0.61, 23.739], [3.698, 5.877, 21.526], [3.911, 7.028, 15.832], [4.644, 2.358, 25.558], [3.921, 4.082, 19.694], [8.275, 3.232, 13.728], [2.614, 0.665, 21.446], [7.454, 5.862, 25.506], [8.504, 4.319, 16.079], [4.103, 3.545, 16.808], [2.246, 7.611, 23.549], [0.834, 9.361, 24.029], [8.749, 0.611, 25.134], [4.201, 5.998, 10.986], [2.33, 3.424, 18.135], [4.172, 0.73, 20.055], [0.101, 0.894, 16.832], [8.884, 5.852, 21.561], [6.626, 0.336, 17.423], [3.086, 4.849, 15.24], [6.223, 2.275, 18.462], [6.643, 5.392, 14.577], [10.477, 3.208, 13.461], [6.385, 2.902, 15.551], [4.966, 8.56, 13.515], [6.38, 5.774, 18.147], [8.379, 0.909, 16.482], [9.456, 5.757, 18.238], [2.839, 8.129, 14.254], [1.078, 7.558, 15.728], [6.433, 7.683, 19.909], [9.257, 0.552, 19.776], [8.558, 0.765, 14.261], [3.595, 9.262, 21.49], [2.625, 7.633, 17.592], [10.379, 5.543, 16.241], [0.01, 1.869, 14.962], [7.866, 7.397, 18.043], [7.625, 3.95, 18.089], [6.485, 4.181, 20.145], [6.01, 7.35, 15.168], [6.76, 10.492, 13.164], [1.003, 4.74, 14.54]]}, "structure_after_r2SCAN": {"cell_angstrom": [10.5, 10.5, 31.0], "elements": "Si O O O O O O O O O Si O Si O O Si Si Si O O O O Si O O O O O Si O O Si O O O Si Si O O O O O O O O Si O Si O O Si Si Si O Si Si Si Si O O Si O O Si O O O Si O O Si O O O Hf Hf Hf O O Hf Hf O O O O Hf O O O Hf O O Hf O O O Hf O O Hf Hf Hf O Hf O O O O Hf O Hf O O O Hf Hf O O O O Hf O Hf O Hf O O O O Hf O O O O O O O Hf O O O O Hf Hf O Ho O Ho O Ho Ho O O Ho O O O O O Ho O O O Ho O Ho Ho O Ho Ho O Ho O O", "tags": "101111111000101100001001001001001111110001001000101111111000110011000111211211111111222211121212121221211221222221112122212122121222112111211222111111111111111111111111111111", "positions_angstrom": [[7.343, 3.722, 14.824], [1.604, 3.578, 8.852], [8.845, 1.702, 9.865], [0.261, 2.937, 11.051], [0.1, 2.215, 18.08], [8.385, 9.609, 10.08], [7.16, 8.125, 12.003], [4.018, 9.282, 17.881], [5.174, 9.402, 11.0], [5.848, 6.997, 9.215], [1.526, 3.075, 7.319], [8.261, 9.441, 5.588], [10.067, 1.431, 10.874], [1.726, 1.472, 7.254], [0.183, 8.756, 17.468], [10.239, 8.174, 15.958], [8.939, 3.014, 6.234], [4.393, 4.19, 7.261], [9.164, 0.213, 7.711], [5.529, 4.785, 6.203], [3.878, 2.73, 14.321], [5.599, 0.946, 6.416], [9.341, 0.075, 6.093], [9.052, 7.068, 16.07], [7.541, 5.536, 7.772], [2.897, 3.779, 6.655], [2.335, 4.323, 11.373], [0.413, 10.182, 5.831], [8.28, 0.438, 9.031], [1.799, 6.878, 12.026], [4.138, 5.215, 8.494], [7.196, 8.347, 6.22], [0.334, 5.546, 10.337], [9.716, 7.692, 11.85], [2.747, 9.948, 10.385], [3.387, -0.155, 16.785], [1.345, 9.618, 9.658], [9.763, 0.993, 12.353], [1.435, 9.415, 8.071], [3.192, 10.084, 6.183], [8.231, 4.339, 5.531], [4.683, 0.68, 16.107], [5.116, 2.912, 7.957], [6.744, 0.899, 8.746], [8.359, 6.943, 9.957], [7.1, 5.345, 6.213], [7.702, 2.66, 7.258], [7.386, 6.855, 8.716], [0.765, 8.166, 9.992], [7.171, 6.848, 5.532], [1.126, 4.106, 10.314], [4.388, 6.466, 9.462], [2.994, 5.678, 11.974], [9.952, 9.38, 14.959], [4.114, 9.318, 9.793], [8.394, 8.217, 10.989], [5.935, 9.15, 12.468], [1.708, 10.411, 6.815], [7.702, 8.119, 7.75], [9.097, 1.572, 5.442], [4.696, 2.305, 15.616], [3.501, 5.782, 13.456], [4.488, 10.1, 8.412], [6.295, 1.896, 7.555], [0.482, 0.398, 10.058], [2.339, 0.952, 17.273], [5.653, 8.899, 6.238], [4.717, 10.113, 6.803], [10.487, 3.394, 6.745], [2.661, 9.361, 15.732], [0.473, 7.024, 11.057], [3.564, 7.839, 9.282], [4.553, 5.403, 25.435], [1.107, 3.775, 19.862], [5.192, 5.458, 19.921], [5.992, 8.906, 23.909], [10.289, 1.816, 20.078], [9.018, 3.488, 19.804], [9.029, 7.313, 19.752], [7.656, 0.033, 21.207], [2.387, 7.09, 21.252], [1.843, 5.093, 17.164], [6.288, 1.768, 21.663], [6.241, 5.548, 21.746], [2.112, 5.405, 25.384], [0.742, 1.905, 23.904], [9.804, 8.904, 25.435], [4.877, 0.156, 23.618], [3.794, 7.04, 19.392], [5.076, 2.064, 20.042], [3.544, 2.041, 21.581], [10.126, 7.155, 23.621], [4.909, 8.865, 19.886], [4.878, 7.154, 23.622], [1.116, 7.115, 19.61], [10.128, 3.656, 23.619], [10.33, 8.934, 20.085], [2.112, 1.905, 25.377], [8.851, 8.946, 21.582], [8.658, 3.653, 25.012], [5.995, 1.904, 23.914], [7.771, 3.56, 21.418], [9.804, 5.404, 25.435], [7.642, 7.221, 21.372], [1.199, 0.108, 19.85], [4.877, 3.653, 23.621], [2.153, 0.152, 23.422], [1.02, 5.478, 21.76], [0.743, 5.405, 23.909], [2.112, 8.908, 25.382], [3.405, 3.652, 25.01], [7.362, 1.907, 25.391], [7.405, 3.65, 23.428], [6.58, 8.268, 16.658], [2.461, 3.74, 21.364], [10.179, 5.389, 19.976], [7.405, 0.16, 23.428], [1.039, 1.921, 21.742], [7.404, 7.154, 23.427], [4.552, 8.904, 25.433], [3.406, 0.153, 25.007], [8.795, 1.768, 21.56], [5.992, 5.403, 23.911], [6.632, 9.924, 19.471], [3.406, 7.153, 25.011], [7.362, 8.908, 25.382], [6.232, 8.909, 21.76], [2.155, 3.656, 23.423], [0.999, 8.794, 21.732], [8.657, 7.154, 25.011], [9.806, 1.903, 25.432], [10.126, 0.154, 23.617], [3.606, 5.438, 21.394], [3.798, 6.762, 15.808], [4.553, 1.902, 25.436], [3.799, 3.635, 19.574], [8.187, 2.919, 13.688], [2.543, 0.226, 21.332], [7.362, 5.406, 25.384], [8.452, 4.021, 15.996], [4.001, 3.242, 16.756], [2.155, 7.154, 23.427], [0.742, 8.905, 23.907], [8.658, 0.154, 25.012], [4.203, 6.025, 10.987], [2.205, 3.094, 18.031], [4.118, 0.284, 19.965], [0.056, 0.526, 16.771], [8.778, 5.41, 21.44], [6.562, -0.069, 17.307], [3.019, 4.585, 15.206], [6.185, 1.831, 18.369], [6.55, 5.086, 14.514], [10.366, 2.949, 13.491], [6.317, 2.615, 15.548], [4.921, 8.322, 13.473], [6.324, 5.313, 18.018], [8.329, 0.568, 16.424], [9.352, 5.323, 18.147], [2.763, 7.876, 14.228], [1.032, 7.21, 15.536], [6.338, 7.218, 19.781], [9.175, 0.106, 19.645], [8.538, 0.494, 14.239], [3.506, 8.814, 21.366], [2.457, 7.348, 17.544], [10.313, 5.24, 16.188], [-0.034, 1.564, 14.94], [7.748, 6.938, 17.942], [7.575, 3.512, 17.984], [6.382, 3.748, 20.016], [5.841, 7.018, 15.096], [6.675, 10.337, 13.222], [0.973, 4.425, 14.514]]}, "notes_on_the_results": {"known_limit": "Where our DFT code holds a lanthanide's 4f shell in the core, it uses pslibrary's PAW files with an added f projector. That projector was set by agreement with VASP, so a repeat in VASP isn't wholly independent. "}, "run_times": ["melt and quench of 2 cells with the learned potential PET-MAD, 64 runs (174 atoms): 2,765 to 5,926 s each on 4 vCPUs (AMD EPYC, Intel Xeon).", "r²SCAN relaxation in our DFT code, 128 runs (174 atoms): 174 to 1,104 s each on 16 vCPUs (AMD EPYC, Intel Xeon).", "HSE06 single point in our DFT code, 4 runs (174 atoms): 585 to 1,023 s each on 16 vCPUs (AMD EPYC, Intel Xeon)."]}